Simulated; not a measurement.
{"material": "ZrRuSi on GaN(10-10)", "family": "contacts to nitride semiconductors", "design": {"semiconductor": "GaN", "face": "(10-10)", "contact": "ZrRuSi"}, "name": "ZrRuSi on GaN(10-10)", "semiconductor": "GaN", "semiconductor_face": "(10-10)", "contact": "ZrRuSi", "contact_structure": "relaxed from COD 1527597", "contact_space_group": "P-62m", "spin": "none, so any magnetic order is left out", "terminating_element": null, "segregated_element": null, "method": "Periodic cells of alternating semiconductor and contact, each with two interfaces and its own orientation of the contact, which takes the strain. The learned potential PET-MAD chose each cell's endings and arrangement. Our DFT code then relaxed all but the semiconductor's middle in r²SCAN (PAW, 480 eV). A barrier joins r²SCAN's Fermi level to the bulk's HSE06 band edges through the electrostatic potential in that middle, with spin–orbit coupling in the valence edge. It and the interface energy are means of the cell's two interfaces. The interface energy is against the bulk semiconductor and the strained contact, whose strain energy is the learned potential's, at the chemical potentials given, which are in the middle of any range that is left free, and against the pure element for any added atoms. That with no reservoir has each cell at the potentials that favour it least, of those that the two crystals allow. A relaxation has settled once its forces are under 0.12 eV/Å and the next step promises under 0.03 eV, or once they are under 0.35 eV/Å and two steps have gained under 0.03 eV.", "check_against_measurements": {"summary": "This method failed its comparison with measurements on such contacts. Against published electron barriers of 13 contacts on GaN and AlN, it was 1.16 eV off (root mean square), though studies of n-type and p-type layers differ by more than that among themselves. Within one study, the difference between two contacts was 1.00 eV off, which is worse than the 0.42 eV of predicting none. AlGaN₂, BN, most compounds and interface energies are unchecked. That comparison came before the search was made to favour stoichiometric faces, and a rerun of most of its cases was still worse than predicting none. The calculated gaps of GaN and AlN are 3.15 and 5.61 eV, against a measured 3.43 (Liu et al., MRS Proceedings) and 6.02 (Physical Review B 82, 075208, 2010). So these values are this method's, and aren't known to be a real contact's.", "properties": {}}, "notes": ["with one cell, the barrier is that of the arrangement found, and another search could give a different one", "every interface is clean and at 0 K; the search lets the outer 3 to 4 Å of each crystal mix, which for a reactive metal can take up most or all of the contact, as that may be only 11 Å thick", "the search is short and can miss the lowest arrangement, and the barriers have no image lowering or band bending", "the k-mesh is shifted to leave out the zone's centre, so states at a band's very edge aren't sampled; a negative barrier means that the Fermi level lies in the band, and its size is rough", "VASP supplied the band edges' small steps from the k-mesh to the true extrema, and the spin–orbit shift", "in choosing the cells, any more or less N than a stoichiometric face has was priced at whichever end of the semiconductor's range of chemical potentials favours it least"], "electron_barrier_eV": 1.16, "hole_barrier_eV": 2.0, "hse06_band_gap_eV": 3.15, "interface_energy_J_per_m2": 1.35, "interface_energy_with_no_reservoir_J_per_m2": 2.79, "values_are": "means over the cells", "cells_without_a_result": 0, "barrier_standard_error_eV": 0.27, "barrier_standard_error_is": "from the 0.27 eV by which such a contact's cells usually scatter", "chemical_potentials_against_the_elements_eV": {"Ga": -0.65, "N": -0.65, "Zr": -0.99, "Ru": -0.99, "Si": -0.99}, "cells": [{"contact_face": "(10-10)", "contact_strains_percent": [-4.5, -6.3], "area_angstrom2": 66.2, "formula": "Ga64N64Ru18Si18Zr24", "electron_barrier_eV": 1.16, "hole_barrier_eV": 2.0, "interface_energy_J_per_m2": 1.35, "k_mesh": [4, 4, 1], "largest_force_eV_per_angstrom": 0.166, "relaxation_settled": true, "thickest_mixed_layer_angstrom": 0.5, "contact_atoms": 60, "contact_atoms_over_3.6_angstrom_from_the_semiconductors": 37, "structure_from_the_learned_potential": {"lattice_angstrom": [[6.377, 0.0, 0.0], [0.0, 10.388, 0.0], [-1.586, -0.862, 36.864]], "species": ["Ru", "Ru", "Ru", "Si", "Si", "Si", "Zr", "Zr", "Zr", "N", "Zr", "Zr", "Zr", "Ga", "Ga", "Ga", "N", "Ga", "N", "N", "Ga", "Ga", "N", "N", "Ga", "N", "N", "Ga", "N", "Ga", "Ga", "N", "Ga", "N", "Ga", "N", "Ga", "N", "Ga", "N", "Ga", "N", "Ga", "N", "Ga", "N", "Ga", "N", "Ga", "N", "Ga", "N", "Ga", "N", "Ga", "N", "Ga", "N", "Ga", "N", "Ga", "N", "Ga", "N", "Ga", "N", "Ga", "N", "Ga", "N", "Ga", "N", "Ga", "N", "Ga", "N", "Ga", "N", "Ga", "N", "Ga", "N", "Ga", "N", "Ga", "N", "Ga", "N", "Ga", "N", "Ga", "N", "Ga", "N", "Ga", "N", "Ga", "N", "Ga", "N", "Ga", "Ga", "Ga", "Ga", "N", "N", "N", "N", "Ga", "Ga", "Ga", "N", "N", "N", "N", "Ga", "N", "N", "Ga", "N", "Ga", "Ga", "Ga", "N", "Ga", "Ga", "N", "N", "N", "N", "Ga", "Ga", "N", "N", "N", "Ga", "Ga", "Ga", "Ga", "Zr", "Zr", "Zr", "N", "Zr", "Zr", "Zr", "Si", "Si", "Si", "Ru", "Ru", "Ru", "Si", "Si", "Si", "Ru", "Ru", "Ru", "Zr", "Zr", "Zr", "Ru", "Ru", "Ru", "Si", "Si", "Si", "Zr", "Zr", "Zr", "Zr", "Zr", "Zr", "Si", "Si", "Si", "Ru", "Ru", "Ru", "Si", "Si", "Si", "Ru", "Ru", "Ru", "Zr", "Zr", "Zr"], "cartesian_positions_angstrom": [[2.69, 0.312, -12.778], [2.766, 7.187, -12.54], [2.771, 3.821, -12.516], [0.278, 0.303, -12.141], [0.341, 7.264, -12.054], [0.364, 3.739, -12.014], [4.721, 8.986, -11.429], [4.72, 2.002, -11.398], [4.83, 5.501, -10.975], [3.467, 0.286, -10.854], [1.726, 9.174, -10.49], [1.721, 1.744, -10.428], [1.639, 5.558, -10.394], [6.13, 3.326, -9.277], [3.487, 3.452, -9.29], [6.146, 7.631, -9.236], [6.293, 5.556, -9.201], [3.516, 7.557, -9.224], [3.356, 5.536, -9.18], [1.498, 0.253, -8.93], [0.136, 10.354, -7.445], [3.014, 10.351, -7.441], [3.193, 8.383, -7.402], [6.37, 8.383, -7.38], [6.358, 5.224, -7.26], [3.2, 3.283, -7.314], [6.366, 3.283, -7.304], [3.211, 5.222, -7.226], [4.769, 0.597, -6.689], [4.78, 2.553, -6.472], [1.594, 2.597, -6.452], [1.594, 5.853, -6.419], [1.593, 7.788, -6.45], [4.789, 5.882, -6.376], [4.786, 7.833, -6.408], [1.586, 0.651, -6.325], [4.781, 0.023, -4.648], [4.781, 8.463, -4.595], [4.785, 5.172, -4.562], [4.782, 3.206, -4.623], [1.594, -0.011, -4.544], [1.595, 8.423, -4.611], [1.594, 5.188, -4.57], [1.594, 3.244, -4.606], [3.188, 7.792, -3.682], [3.188, 5.836, -3.682], [3.188, 2.599, -3.682], [3.188, 0.642, -3.682], [6.377, 7.792, -3.682], [6.377, 5.836, -3.682], [6.377, 2.599, -3.682], [6.377, 0.642, -3.682], [6.377, 0.002, -1.841], [6.377, 8.433, -1.841], [6.377, 5.196, -1.841], [6.377, 3.239, -1.841], [3.188, 0.002, -1.841], [3.188, 8.433, -1.841], [3.188, 5.196, -1.841], [3.188, 3.239, -1.841], [4.783, 7.792, -0.92], [4.783, 5.836, -0.92], [4.783, 2.599, -0.92], [4.783, 0.642, -0.92], [1.594, 7.792, -0.92], [1.594, 5.836, -0.92], [1.594, 2.599, -0.92], [1.594, 0.642, -0.92], [1.594, 0.002, 0.92], [1.594, 8.433, 0.92], [1.594, 5.196, 0.92], [1.594, 3.239, 0.92], [4.783, 0.002, 0.92], [4.783, 8.433, 0.92], [4.783, 5.196, 0.92], [4.783, 3.239, 0.92], [6.377, 7.792, 1.841], [6.377, 5.836, 1.841], [6.377, 2.599, 1.841], [6.377, 0.642, 1.841], [3.188, 7.792, 1.841], [3.188, 5.836, 1.841], [3.188, 2.599, 1.841], [3.188, 0.642, 1.841], [3.188, 0.002, 3.682], [3.188, 8.433, 3.682], [3.188, 5.196, 3.682], [3.188, 3.239, 3.682], [6.377, 0.002, 3.682], [6.377, 8.433, 3.682], [6.377, 5.196, 3.682], [6.377, 3.239, 3.682], [1.595, 7.79, 4.583], [1.593, 5.834, 4.605], [1.586, 2.601, 4.597], [1.594, 0.645, 4.602], [4.783, 7.79, 4.584], [4.783, 5.834, 4.604], [4.792, 2.6, 4.596], [4.782, 0.644, 4.6], [4.784, 10.392, 6.428], [1.595, 10.394, 6.43], [4.781, 5.196, 6.438], [1.597, 5.195, 6.44], [1.593, 8.436, 6.423], [4.788, 8.434, 6.426], [4.805, 3.241, 6.449], [1.569, 3.239, 6.452], [3.189, 2.594, 7.294], [0.005, 7.773, 7.31], [3.189, 7.792, 7.315], [6.375, 0.668, 7.348], [3.19, 5.844, 7.361], [3.191, 0.638, 7.358], [-0.0, 5.809, 7.377], [6.374, 2.614, 7.424], [3.182, 3.254, 9.08], [0.008, 8.483, 9.127], [0.003, 10.432, 9.159], [3.189, 8.456, 9.167], [3.188, 10.392, 9.198], [3.191, 5.2, 9.207], [6.375, 5.159, 9.225], [6.363, 3.203, 9.452], [4.806, 7.826, 9.976], [1.579, 7.828, 10.011], [1.586, 5.887, 10.059], [4.794, 5.887, 10.074], [1.588, 0.601, 10.126], [4.788, 0.599, 10.155], [4.61, 2.568, 10.2], [1.731, 2.571, 10.201], [3.094, 2.856, 11.687], [4.952, 8.142, 11.929], [1.514, 8.161, 11.952], [5.116, 10.166, 11.972], [1.377, 10.239, 11.982], [1.353, 5.916, 12.027], [5.085, 6.054, 12.047], [3.239, 8.175, 13.145], [3.322, 4.337, 13.188], [3.321, 1.382, 13.247], [5.068, 2.882, 13.614], [0.052, 8.111, 13.72], [6.323, 4.6, 14.148], [6.318, 1.194, 14.193], [1.963, 6.352, 14.762], [1.937, 9.862, 14.825], [1.88, 2.89, 14.9], [4.374, 6.458, 15.261], [4.364, 9.79, 15.304], [4.294, 2.873, 15.538], [5.322, 8.099, 16.629], [5.19, 1.128, 16.834], [5.197, 4.693, 16.73], [0.446, 6.346, 16.755], [0.433, 9.854, 16.784], [0.372, 2.912, 16.854], [2.545, 8.093, 16.768], [2.54, 1.172, 16.849], [2.543, 4.646, 16.794], [4.394, 6.448, 18.234], [4.396, 9.692, 18.247], [4.394, 2.972, 18.347], [2.003, 6.364, 18.788], [2.004, 9.815, 18.796], [1.989, 2.929, 18.815], [0.067, 8.088, 19.227], [0.058, 1.175, 19.256], [0.042, 4.653, 19.222], [3.239, 8.081, 20.384], [3.25, 1.189, 20.366], [3.254, 4.642, 20.408], [5.195, 6.361, 20.836], [5.176, 9.825, 20.803], [5.197, 2.924, 20.841], [1.206, 6.258, 21.377], [1.209, 9.837, 21.275], [1.212, 3.021, 21.389], [2.008, 8.06, 22.826], [2.014, 1.229, 22.834], [2.132, 4.635, 23.005], [3.624, 6.392, 22.85], [3.564, 9.836, 22.77], [3.636, 2.888, 22.871], [5.733, 8.1, 22.796], [5.731, 1.181, 22.805], [5.738, 4.635, 22.868]]}, "structure_relaxed_in_r2scan": {"lattice_angstrom": [[6.377, 0.0, 0.0], [0.0, 10.388, 0.0], [-1.588, -0.867, 37.202]], "species": ["Ru", "Ru", "Ru", "Si", "Si", "Si", "Zr", "Zr", "Zr", "N", "Zr", "Zr", "Zr", "Ga", "Ga", "Ga", "N", "Ga", "N", "N", "Ga", "Ga", "N", "N", "Ga", "N", "N", "Ga", "N", "Ga", "Ga", "N", "Ga", "N", "Ga", "N", "Ga", "N", "Ga", "N", "Ga", "N", "Ga", "N", "Ga", "N", "Ga", "N", "Ga", "N", "Ga", "N", "Ga", "N", "Ga", "N", "Ga", "N", "Ga", "N", "Ga", "N", "Ga", "N", "Ga", "N", "Ga", "N", "Ga", "N", "Ga", "N", "Ga", "N", "Ga", "N", "Ga", "N", "Ga", "N", "Ga", "N", "Ga", "N", "Ga", "N", "Ga", "N", "Ga", "N", "Ga", "N", "Ga", "N", "Ga", "N", "Ga", "N", "Ga", "N", "Ga", "Ga", "Ga", "Ga", "N", "N", "N", "N", "Ga", "Ga", "Ga", "N", "N", "N", "N", "Ga", "N", "N", "Ga", "N", "Ga", "Ga", "Ga", "N", "Ga", "Ga", "N", "N", "N", "N", "Ga", "Ga", "N", "N", "N", "Ga", "Ga", "Ga", "Ga", "Zr", "Zr", "Zr", "N", "Zr", "Zr", "Zr", "Si", "Si", "Si", "Ru", "Ru", "Ru", "Si", "Si", "Si", "Ru", "Ru", "Ru", "Zr", "Zr", "Zr", "Ru", "Ru", "Ru", "Si", "Si", "Si", "Zr", "Zr", "Zr", "Zr", "Zr", "Zr", "Si", "Si", "Si", "Ru", "Ru", "Ru", "Si", "Si", "Si", "Ru", "Ru", "Ru", "Zr", "Zr", "Zr"], "cartesian_positions_angstrom": [[2.71, 0.36, -12.887], [2.77, 7.206, -12.691], [2.768, 3.745, -12.707], [0.245, 0.341, -12.277], [0.319, 7.221, -12.173], [0.344, 3.765, -12.144], [4.715, 8.968, -11.43], [4.685, 2.056, -11.426], [4.808, 5.523, -10.901], [3.448, 0.3, -10.933], [1.712, 9.182, -10.634], [1.701, 1.69, -10.481], [1.607, 5.546, -10.458], [6.183, 3.284, -9.251], [3.408, 3.387, -9.246], [6.228, 7.686, -9.207], [6.294, 5.575, -9.21], [3.4, 7.621, -9.191], [3.327, 5.555, -9.196], [1.475, 0.202, -8.965], [0.144, 10.347, -7.473], [3.005, 10.338, -7.471], [3.203, 8.382, -7.351], [6.36, 8.387, -7.341], [6.36, 5.233, -7.267], [3.205, 3.306, -7.283], [6.357, 3.3, -7.284], [3.209, 5.234, -7.237], [4.768, 0.601, -6.671], [4.78, 2.56, -6.468], [1.593, 2.603, -6.46], [1.593, 5.86, -6.416], [1.59, 7.795, -6.441], [4.789, 5.888, -6.377], [4.786, 7.838, -6.392], [1.589, 0.657, -6.338], [4.781, 0.023, -4.666], [4.782, 8.464, -4.571], [4.784, 5.171, -4.574], [4.783, 3.209, -4.603], [1.594, -0.006, -4.56], [1.595, 8.429, -4.593], [1.593, 5.186, -4.581], [1.594, 3.243, -4.597], [3.188, 7.792, -3.682], [3.188, 5.836, -3.682], [3.188, 2.599, -3.682], [3.188, 0.642, -3.682], [6.377, 7.792, -3.682], [6.377, 5.836, -3.682], [6.377, 2.599, -3.682], [6.377, 0.642, -3.682], [6.377, 0.002, -1.841], [6.377, 8.433, -1.841], [6.377, 5.196, -1.841], [6.377, 3.239, -1.841], [3.188, 0.002, -1.841], [3.188, 8.433, -1.841], [3.188, 5.196, -1.841], [3.188, 3.239, -1.841], [4.783, 7.792, -0.92], [4.783, 5.836, -0.92], [4.783, 2.599, -0.92], [4.783, 0.642, -0.92], [1.594, 7.792, -0.92], [1.594, 5.836, -0.92], [1.594, 2.599, -0.92], [1.594, 0.642, -0.92], [1.594, 0.002, 0.92], [1.594, 8.433, 0.92], [1.594, 5.196, 0.92], [1.594, 3.239, 0.92], [4.783, 0.002, 0.92], [4.783, 8.433, 0.92], [4.783, 5.196, 0.92], [4.783, 3.239, 0.92], [6.377, 7.792, 1.841], [6.377, 5.836, 1.841], [6.377, 2.599, 1.841], [6.377, 0.642, 1.841], [3.188, 7.792, 1.841], [3.188, 5.836, 1.841], [3.188, 2.599, 1.841], [3.188, 0.642, 1.841], [3.188, 0.002, 3.682], [3.188, 8.433, 3.682], [3.188, 5.196, 3.682], [3.188, 3.239, 3.682], [6.377, 0.002, 3.682], [6.377, 8.433, 3.682], [6.377, 5.196, 3.682], [6.377, 3.239, 3.682], [1.595, 7.789, 4.59], [1.594, 5.834, 4.599], [1.584, 2.6, 4.605], [1.595, 0.645, 4.592], [4.782, 7.789, 4.59], [4.782, 5.835, 4.598], [4.792, 2.6, 4.604], [4.782, 0.645, 4.591], [4.782, 10.393, 6.426], [1.595, 10.395, 6.428], [4.78, 5.194, 6.442], [1.596, 5.193, 6.444], [1.593, 8.435, 6.422], [4.786, 8.434, 6.424], [4.808, 3.241, 6.449], [1.566, 3.24, 6.452], [3.188, 2.596, 7.304], [0.003, 7.77, 7.321], [3.188, 7.788, 7.326], [6.375, 0.668, 7.324], [3.189, 5.841, 7.355], [3.19, 0.641, 7.341], [-0.0, 5.808, 7.362], [6.373, 2.612, 7.443], [3.184, 3.258, 9.082], [0.006, 8.484, 9.125], [0.001, 10.431, 9.143], [3.188, 8.46, 9.162], [3.186, 10.394, 9.191], [3.188, 5.203, 9.22], [6.374, 5.162, 9.229], [6.362, 3.201, 9.434], [4.803, 7.827, 9.986], [1.579, 7.831, 10.016], [1.577, 5.898, 10.046], [4.799, 5.9, 10.051], [1.577, 0.598, 10.088], [4.797, 0.594, 10.108], [4.596, 2.552, 10.221], [1.74, 2.557, 10.218], [3.065, 2.812, 11.713], [4.923, 8.152, 11.938], [1.516, 8.177, 11.955], [5.024, 10.202, 11.938], [1.424, 10.276, 11.953], [1.407, 5.896, 12.014], [5.016, 5.99, 12.022], [3.211, 8.177, 13.203], [3.305, 4.274, 13.237], [3.304, 1.379, 13.35], [5.053, 2.865, 13.672], [0.025, 8.107, 13.667], [6.311, 4.623, 14.154], [6.299, 1.152, 14.204], [1.955, 6.379, 14.843], [1.913, 9.832, 14.939], [1.849, 2.877, 15.012], [4.387, 6.465, 15.378], [4.368, 9.837, 15.468], [4.308, 2.829, 15.62], [5.329, 8.096, 16.74], [5.209, 1.134, 17.003], [5.221, 4.693, 16.781], [0.45, 6.35, 16.907], [0.434, 9.837, 16.97], [0.377, 2.923, 16.982], [2.572, 8.087, 16.907], [2.535, 1.154, 16.977], [2.551, 4.662, 16.884], [4.398, 6.387, 18.386], [4.399, 9.669, 18.427], [4.394, 3.039, 18.457], [2.013, 6.36, 18.917], [2.004, 9.797, 18.949], [1.998, 2.943, 18.936], [0.05, 8.07, 19.378], [0.063, 1.175, 19.431], [0.039, 4.666, 19.363], [3.232, 8.068, 20.554], [3.257, 1.186, 20.488], [3.223, 4.661, 20.579], [5.199, 6.36, 21.01], [5.179, 9.812, 20.984], [5.189, 2.938, 20.979], [1.206, 6.321, 21.543], [1.206, 9.776, 21.478], [1.21, 3.011, 21.517], [2.057, 8.061, 23.096], [2.06, 1.219, 22.992], [2.116, 4.624, 23.24], [3.623, 6.354, 22.997], [3.576, 9.828, 22.944], [3.636, 2.92, 22.983], [5.735, 8.085, 23.012], [5.732, 1.204, 22.977], [5.758, 4.628, 23.024]]}}], "notes_on_the_results": {"notes": ["the search could add or remove atoms at the chemical potentials given, as if from a reservoir, and the interface energy includes what that gained; had the two crystals been their only source, with pure elements left over, the same cells would give 2.79 J/m², or less if those elements reacted in turn"]}, "run_times": ["structure search with the learned potential PET-MAD (188 atoms): 903 s on 16 vCPUs (Intel Xeon).", "r²SCAN relaxation in our DFT code (188 atoms): 365 s on 16 vCPUs (AMD EPYC).", "r²SCAN single point in our DFT code (188 atoms): 1,411 s on 16 vCPUs (AMD EPYC)."]}